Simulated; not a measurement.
{"material": "amorphous SiO₂/largely crystalline HfO₂ with an oxide layer of Ga, at 3.6×10¹⁴ cations/cm²", "family": "thinner and thicker dipole layers between amorphous silica and largely crystalline hafnia", "design": {"dopant": "Ga", "codopant": null, "share": 50, "cations": 4}, "added_cations_1e14_per_cm2": {"Ga": 3.63}, "method": "Learned potentials made this structure. NEP89 quenched the two films, and PET-MAD relaxed them, and then, with every mass set to 25 u, melted the middle of the stack at 5000 K, held it at 3200 K for 4.5 ps, cooled it to 1400 K in 9 ps and then to 100 K, and relaxed it. r²SCAN at 500 eV (PAW, Γ point, dipole correction) then relaxed it for up to 12 steps, towards 0.12 eV/Å. Atoms tagged 0 stayed where the potentials put them, and those tagged 2 moved as one body. The undoped stacks' and crystalline oxides' values were calculated beforehand in the DFT code, with the same PAW files. A threshold shift is the vacuum step of a blank, which is the same stack with a layer of HfO₂, less this stack's. The blank's layer has as many cations as this one. What HSE06 adds to the blank is taken from a blank with eight. No cell was tested for whether bonds still join the silica to the hafnia.", "check_against_measurements": "At this dose the method failed its check. With La, Al and Y, mean shifts from the blank were 0.165 V off, where predicting no shift gives 0.166, though the three came out in the measured order. From the stack with no layer, which wasn't the check's zero, they were 0.05 V off. The measured values were interpolated or scaled from other doses, and the other elements and quantities are unchecked at this one. No measured shift was compared for Ga.", "limits": "There is no silicon channel, gate metal or fixed charge, and the layer was put at the interface by hand. The potentials have no explicit long-range electrostatics. PET-MAD's energies favour large dipoles more than r²SCAN's do, so it probably exaggerates differences between layers. The slab's free faces can set its gap. The melt's height is fixed by an assumed volume for each oxide, which the added thickness mostly repeats.", "note": "This is one small glass. Its step scatters from glass to glass by 0.6 to 1.2 V, depending on the layer, so only the mean of many is a prediction. A state's shares are as the DFT code divides it among the atoms, and another division would give other shares.", "zero_of_the_shifts": "The blank only adds HfO₂ to HfO₂, which should shift nothing, yet its vacuum step lies 0.21 ± 0.05 V from that of the stack with no layer, for an unknown cause. So the zero of these shifts is unsure by about that much, and those from the blank were mostly more negative than the measured ones.", "threshold_shift_of_all_cells_V": {"mean": 0.1, "standard_error": 0.074, "cells": 126, "mean_from_the_stack_with_no_layer": 0.311}, "r2SCAN": {"vacuum_step_hafnia_less_silica_eV": -1.42, "slab_gap_eV": 4.145, "highest_filled_state_shares": {"O": 0.93, "Si": 0.07, "Hf": 0.0, "Ga": 0.0}, "lowest_empty_state_shares": {"O": 0.47, "Si": 0.01, "Hf": 0.47, "Ga": 0.05}, "threshold_shift_V": -0.112, "largest_force_left_eV_per_angstrom": 0.103, "dopants": {"Ga": {"effective_coordination_number": 3.82, "oxygen_bond_angstrom": 1.83, "share_of_its_oxygens_on_Si": 0.4, "share_of_its_oxygens_on_Hf": 0.53}}, "Si_O_Si_bridges": 42, "oxygens_on_one_Si": 11, "O_O_bonds": 0}, "structure_from_the_learned_potentials": {"cell_angstrom": [10.5, 10.5, 28.0], "elements": "O O O O O O Si O Si Si Si O O O O O Si Si Si O O O O O O Si Si Si O O O Si O O O O Si O O O O Si O O O O Si Si O O Si Si O O Si O O O O O Si Si Si Si O O O Si O O O Si O O Hf O O Hf Hf Hf O O O Hf O O O O Hf O O O Hf O O Hf O O O O Hf O Hf O O Hf O O O O O O Hf Hf Hf O Hf Hf O O O Hf Hf O Hf O O O Hf O Hf O O O O O O O O Hf Hf O O Hf Ga O Ga O O O O Ga Ga O", "tags": "0100011001001011101011011001110111101000011011110111000011000001101010102222111211211221221221212221112212222111221111111222111212112121212222111111111111", "positions_angstrom": [[2.609, 7.785, 8.499], [7.33, 4.516, 11.34], [5.663, 5.964, 8.716], [4.306, 8.141, 6.551], [8.296, 1.01, 6.387], [5.931, 6.518, 12.202], [8.006, 0.466, 11.185], [8.242, 5.737, 7.711], [5.286, 4.387, 8.65], [1.185, 5.372, 14.086], [10.488, 8.053, 6.665], [6.395, 3.799, 7.64], [2.91, 1.865, 12.601], [2.153, 3.563, 5.931], [5.397, 3.554, 10.008], [1.284, 9.885, 9.562], [2.203, 2.272, 14.05], [8.825, 5.439, 6.224], [1.308, 8.266, 9.328], [3.838, 4.085, 7.988], [4.744, 0.843, 10.701], [1.528, 3.787, 13.97], [0.274, 1.742, 6.22], [7.538, 2.011, 10.929], [1.139, 9.735, 16.476], [6.728, 1.001, 6.718], [0.624, 3.317, 6.465], [4.943, 7.163, 13.304], [7.65, 6.816, 10.085], [9.606, 0.315, 10.921], [6.477, 1.127, 8.345], [5.727, 0.22, 9.52], [8.209, 4.056, 13.908], [7.026, 10.058, 10.255], [5.469, 2.703, 12.396], [6.797, 8.0, 7.735], [0.74, 3.514, 9.602], [1.538, 8.068, 6.147], [9.853, 0.628, 8.415], [2.889, 5.972, 6.475], [6.051, 10.086, 6.294], [2.026, 7.663, 12.348], [0.969, 1.968, 9.967], [4.785, 4.361, 5.571], [4.892, 0.343, 13.387], [1.075, 1.162, 14.578], [4.461, 1.411, 12.262], [0.201, 0.546, 9.759], [9.567, 6.902, 5.927], [0.625, 4.638, 10.608], [7.353, 6.115, 11.529], [8.572, 5.624, 14.086], [9.976, 4.324, 5.895], [4.895, 9.647, 8.615], [7.15, 6.618, 8.528], [6.222, 2.207, 5.734], [9.485, 9.278, 14.697], [1.449, 7.729, 10.831], [7.487, 4.775, 5.462], [0.604, 3.731, 8.019], [3.409, 4.463, 6.454], [5.507, 8.925, 7.297], [6.265, 3.812, 6.02], [6.45, 3.192, 11.199], [3.666, 7.722, 12.455], [0.049, 7.833, 8.316], [7.776, 10.456, 12.677], [2.859, 7.511, 6.915], [1.816, 6.259, 15.309], [9.984, 9.557, 6.316], [8.5, 6.408, 12.655], [9.77, 0.587, 6.808], [8.913, 3.593, 20.524], [1.92, 8.844, 20.531], [7.163, 10.257, 21.01], [3.663, 1.198, 22.538], [0.008, 2.292, 18.721], [1.833, 8.859, 18.206], [0.438, 5.948, 17.013], [5.415, 2.345, 22.112], [0.245, 10.071, 18.894], [7.298, 3.214, 16.747], [3.669, 8.889, 22.49], [7.677, 9.772, 14.451], [3.748, 9.868, 16.222], [1.916, 6.122, 20.722], [7.166, 6.448, 22.534], [7.589, 6.372, 15.135], [7.165, 5.007, 21.008], [1.916, 3.594, 20.527], [6.289, 9.82, 16.234], [5.418, 3.591, 20.526], [3.664, 10.257, 21.013], [5.112, 1.646, 17.517], [8.915, 8.842, 20.528], [0.22, 1.012, 17.163], [0.166, 6.448, 22.536], [5.414, 0.87, 20.724], [7.165, 1.199, 22.534], [7.631, 1.176, 15.131], [1.844, 3.402, 18.512], [5.063, 7.239, 17.149], [8.914, 2.345, 22.109], [3.666, 3.64, 22.484], [3.651, 9.649, 18.797], [1.917, 7.593, 22.114], [1.916, 0.872, 20.723], [0.164, 1.2, 22.536], [3.667, 6.446, 22.534], [10.392, 7.67, 17.922], [8.985, 5.298, 17.117], [2.363, 7.038, 17.653], [0.165, 10.259, 21.012], [3.666, 5.007, 21.008], [8.905, 8.935, 18.441], [10.134, 5.622, 14.66], [5.421, 8.968, 18.02], [3.627, 5.928, 16.377], [8.909, 0.016, 17.178], [2.002, 4.519, 16.906], [3.708, 4.206, 18.912], [5.416, 7.594, 22.11], [1.915, 2.345, 22.112], [0.164, 8.89, 22.487], [7.109, 1.076, 17.207], [7.108, 4.869, 18.849], [7.013, 10.072, 18.821], [8.915, 0.869, 20.722], [6.977, 5.988, 16.995], [5.414, 8.842, 20.525], [5.592, 3.473, 18.406], [7.354, 2.224, 18.881], [5.416, 6.119, 20.719], [5.809, 8.419, 14.002], [7.163, 8.89, 22.484], [1.536, 8.866, 13.295], [7.165, 3.641, 22.486], [1.524, 6.178, 12.766], [0.162, 3.641, 22.483], [0.165, 5.009, 21.009], [8.916, 7.594, 22.113], [8.916, 6.121, 20.722], [2.179, 1.595, 17.623], [8.885, 3.566, 18.315], [4.77, 9.729, 14.77], [3.402, 2.313, 15.138], [3.598, 1.203, 16.542], [0.277, 4.835, 18.82], [9.745, 2.641, 16.404], [5.254, 4.763, 16.85], [4.403, 6.268, 14.54], [8.335, 2.877, 15.209], [0.743, 9.784, 14.598], [7.397, 7.698, 17.968]]}, "structure_after_r2SCAN": {"cell_angstrom": [10.5, 10.5, 28.0], "elements": "O O O O O O Si O Si Si Si O O O O O Si Si Si O O O O O O Si Si Si O O O Si O O O O Si O O O O Si O O O O Si Si O O Si Si O O Si O O O O O Si Si Si Si O O O Si O O O Si O O Hf O O Hf Hf Hf O O O Hf O O O O Hf O O O Hf O O Hf O O O O Hf O Hf O O Hf O O O O O O Hf Hf Hf O Hf Hf O O O Hf Hf O Hf O O O Hf O Hf O O O O O O O O Hf Hf O O Hf Ga O Ga O O O O Ga Ga O", "tags": "0100011001001011101011011001110111101000011011110111000011000001101010102222111211211221221221212221112212222111221111111222111212112121212222111111111111", "positions_angstrom": [[2.609, 7.785, 8.499], [7.55, 4.415, 11.135], [5.663, 5.964, 8.716], [4.306, 8.141, 6.551], [8.296, 1.01, 6.387], [6.151, 6.303, 12.121], [8.083, 0.372, 11.074], [8.242, 5.737, 7.711], [5.286, 4.387, 8.65], [1.424, 5.311, 13.918], [10.488, 8.053, 6.665], [6.395, 3.799, 7.64], [3.089, 1.839, 12.494], [2.153, 3.563, 5.931], [5.441, 3.548, 10.006], [1.347, 9.906, 9.482], [2.406, 2.222, 13.946], [8.825, 5.439, 6.224], [1.314, 8.283, 9.305], [3.838, 4.085, 7.988], [4.887, 0.798, 10.701], [1.725, 3.721, 13.846], [0.274, 1.742, 6.22], [7.633, 1.917, 10.803], [1.412, 9.64, 16.263], [6.728, 1.001, 6.718], [0.624, 3.317, 6.465], [5.143, 7.057, 13.11], [7.741, 6.823, 10.03], [9.692, 0.219, 10.896], [6.477, 1.127, 8.345], [5.797, 0.17, 9.496], [8.438, 4.006, 13.723], [7.127, 9.964, 10.122], [5.681, 2.655, 12.362], [6.797, 8.0, 7.735], [0.677, 3.519, 9.606], [1.538, 8.068, 6.147], [9.853, 0.628, 8.415], [2.889, 5.972, 6.475], [6.051, 10.086, 6.294], [2.288, 7.589, 12.204], [0.964, 1.981, 9.966], [4.785, 4.361, 5.571], [5.021, 0.315, 13.377], [1.289, 1.097, 14.469], [4.648, 1.381, 12.243], [0.249, 0.542, 9.726], [9.567, 6.902, 5.927], [0.479, 4.628, 10.612], [7.563, 5.999, 11.408], [8.819, 5.563, 13.905], [9.976, 4.324, 5.895], [4.895, 9.647, 8.615], [7.15, 6.618, 8.528], [6.222, 2.207, 5.734], [9.774, 9.182, 14.385], [1.481, 7.762, 10.808], [7.487, 4.775, 5.462], [0.604, 3.731, 8.019], [3.409, 4.463, 6.454], [5.507, 8.925, 7.297], [6.265, 3.812, 6.02], [6.587, 3.135, 11.099], [3.926, 7.579, 12.153], [0.049, 7.833, 8.316], [7.801, 10.343, 12.544], [2.859, 7.511, 6.915], [2.044, 6.194, 15.148], [9.984, 9.557, 6.316], [8.74, 6.335, 12.475], [9.77, 0.587, 6.808], [9.199, 3.48, 20.293], [2.206, 8.731, 20.3], [7.449, 10.145, 20.778], [3.949, 1.085, 22.307], [0.285, 2.194, 18.484], [2.127, 8.785, 17.992], [0.703, 5.872, 16.824], [5.701, 2.232, 21.881], [0.52, 9.982, 18.667], [7.542, 3.125, 16.526], [3.954, 8.776, 22.258], [7.945, 9.649, 14.299], [4.037, 9.731, 16.122], [2.202, 6.009, 20.49], [7.452, 6.336, 22.302], [7.857, 6.347, 14.95], [7.451, 4.895, 20.777], [2.202, 3.482, 20.296], [6.571, 9.696, 16.023], [5.704, 3.478, 20.294], [3.95, 10.144, 20.782], [5.397, 1.532, 17.298], [9.201, 8.729, 20.296], [0.484, 0.926, 16.918], [0.452, 6.336, 22.304], [5.7, 0.758, 20.492], [7.451, 1.086, 22.303], [7.918, 1.074, 14.921], [2.117, 3.295, 18.285], [5.327, 7.154, 16.96], [9.2, 2.233, 21.878], [3.952, 3.527, 22.252], [3.936, 9.568, 18.623], [2.203, 7.48, 21.882], [2.201, 0.759, 20.492], [0.45, 1.087, 22.305], [3.953, 6.334, 22.303], [10.665, 7.597, 17.698], [9.247, 5.216, 16.911], [2.629, 6.949, 17.483], [0.451, 10.146, 20.781], [3.951, 4.895, 20.776], [9.188, 8.845, 18.218], [10.374, 5.577, 14.46], [5.698, 8.867, 17.846], [3.879, 5.838, 16.215], [9.189, -0.108, 16.918], [2.272, 4.424, 16.696], [3.988, 4.118, 18.673], [5.702, 7.481, 21.878], [2.201, 2.232, 21.88], [0.45, 8.777, 22.256], [7.393, 0.983, 16.981], [7.376, 4.77, 18.624], [7.304, 9.99, 18.599], [9.201, 0.756, 20.49], [7.24, 5.909, 16.801], [5.699, 8.73, 20.293], [5.869, 3.373, 18.164], [7.649, 2.127, 18.647], [5.702, 6.007, 20.488], [6.016, 8.317, 13.775], [7.449, 8.778, 22.253], [1.985, 8.773, 13.251], [7.451, 3.529, 22.254], [1.824, 6.085, 12.6], [0.448, 3.528, 22.251], [0.451, 4.896, 20.778], [9.202, 7.481, 21.881], [9.202, 6.008, 20.49], [2.452, 1.468, 17.445], [9.168, 3.471, 18.086], [5.027, 9.576, 14.642], [3.61, 2.255, 15.023], [3.867, 1.079, 16.362], [0.554, 4.73, 18.602], [9.977, 2.55, 16.197], [5.53, 4.683, 16.631], [4.582, 6.216, 14.365], [8.576, 2.793, 14.99], [1.02, 9.697, 14.417], [7.666, 7.613, 17.772]]}, "run_times": ["melt and quench of 2 cells with the learned potential PET-MAD, 64 runs (154 atoms): 1,950 to 4,652 s each on 4 vCPUs (AMD EPYC, Intel Xeon).", "r²SCAN relaxation, 128 runs (154 atoms): 86 to 663 s each on 16 vCPUs (AMD EPYC, Intel Xeon).", "HSE06 single point, 4 runs (154 atoms): 330 to 685 s each on 16 vCPUs (AMD EPYC, Intel Xeon)."]}